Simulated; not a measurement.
{"material": "amorphous Pr₀.₇Al₀.₃O₁.₅ on GaN", "family": "amorphous insulators on GaN and silicon carbide", "design": {"channel": "GaN", "host": "Pr", "guest": "Al", "share": 0.3, "nitrogen": 0}, "what": "band alignment of amorphous Pr₀.₇Al₀.₃O₁.₅ on GaN(0001)", "method": "The line-up is the mean of 10 stacks in r²SCAN, and the insulator's edges are the median of 6 vibrating cells in dielectric-dependent PBE0. All were quenched with the learned potential PET-MAD. The channel's edges are HSE06's, with spin–orbit coupling. The code is our DFT code, but for the channel's lattice and spin–orbit shift and the permittivity, which are VASP's. The interfaces are abrupt, with no interlayer. A stack has a gap if r²SCAN gives it over 0.3 eV at its one k-point. The others are averaged in, and the barriers are unsound if they are the majority. The optical permittivity is from r²SCAN in VASP.", "check_against_measurements": {"summary": "Barriers for holes were compared with 18 photoemission values from three groups, mostly of simple oxides on GaN. A change of insulator within one group's values was 0.63 eV off, against 1.03 eV for predicting no change, but among the metal oxides alone it was hardly better than predicting no change. Barriers for electrons failed the same check (1.6 eV off, no better than no change), and oxynitrides, the interface's own dipole and the other properties are unchecked.", "properties": {"barrier for holes": {"bar": "missed, with an error in a change of 0.63 eV, where 0.5 was allowed and predicting no change gives 1.03", "least_change_taken_as_resolved": "0.65 eV"}}, "failed": {"barrier for electrons": "an error in a change of 1.63 eV, against a bar of 0.50 and 1.60 for predicting no change"}}, "known_limit": "Against 12 measured cases on GaN and SiC, ten of this method's conduction edges were within about 0.8 eV, as often high as low. MgO's was about 3 eV too low, and that of an oxide of Al and Ti 1.5 eV too high. So a change in the barrier for electrons between insulators was no better than predicting none. Where our DFT code holds a lanthanide's 4f shell in the core, it uses pslibrary's PAW files with an added f projector. That projector was set by agreement with VASP, so a repeat in VASP isn't wholly independent.", "caveats": ["The learned potential treated Pr as La. DFT has Pr with its 4f shell in the core, so the edges leave out any 4f levels.", "By our own rule, a cell is partly crystallised if its cations' strongest Bragg peak is over half a perfect crystal's. Glassy ones have 0.15 to 0.4 of it, and some lie between.", "The hybrid's gaps of these glasses can miss those of real films by about 2 eV either way. Silica's is 9.9 eV against a measured 8.9 (Afanas'ev and Stesmans, 2000), and MgO's barriers on GaN are 2.3 eV for holes and 0.1 for electrons, against a measured 1.2 and 2.8 (Supardan and colleagues, 2019)."], "percent_of_stacks_with_a_gap": 100.0, "channel_gap_ev": 3.154, "values": {"electron_barrier_ev": 1.749, "hole_barrier_ev": 0.441, "insulator_gap_ev": 5.345, "density_g_cm3": 5.675, "optical_permittivity": 3.821}, "standard_errors_of_sampling": {"electron_barrier_ev": 0.139, "hole_barrier_ev": 0.123, "insulator_gap_ev": 0.121, "density_g_cm3": 0.032, "optical_permittivity": 0.015}, "partly_crystallised_but_counted_with_the_rest": {"stacks": "0 of 10", "cells_of_the_glass": "0 of 6"}, "definitions": "The barrier for holes is the channel's valence edge less the insulator's, and that for electrons is the insulator's conduction edge less the channel's. By our own rule, the glass's valence edge passes over one filled level for every 20 anions, which in oxides usually puts it 0.2 to 0.7 eV under the highest, and with nitrogen can put it further. Its conduction edge passes over up to as many empty levels that are spread over fewer than ten atoms.", "run_times": ["r²SCAN and HSE06 on the channel's crystal in our DFT code (4 atoms): 11 s on 16 vCPUs (Intel Xeon).", "melt, quench and vibrations of the glass with PET-MAD, 6 runs (100 atoms): 1,704 to 2,248 s each on 4 vCPUs (AMD EPYC).", "r²SCAN relaxation of the glass in our DFT code, 6 runs (100 atoms): 174 to 504 s each on 16 vCPUs (AMD EPYC).", "levels of the glass in our DFT code, once with HSE06 and twice with dielectric-dependent PBE0, 6 runs (100 atoms): 369 to 970 s each on 16 vCPUs (AMD EPYC, Intel Xeon).", "melt and quench of the insulator on the channel with PET-MAD, 10 runs (277 atoms): 796 to 1,995 s each on 16 vCPUs (AMD EPYC).", "r²SCAN relaxation of the stack in our DFT code, 10 runs (367 atoms): 469 to 1,145 s each on 16 vCPUs (Intel Xeon)."]}